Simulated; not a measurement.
{"material": "amorphous Tm₂O₃ on monolayer MoS₂", "family": "amorphous insulators on monolayer channels", "design": {"channel": "MoS2", "host": "Tm", "guest": null, "share": 0.3, "nitrogen": 0}, "what": "one periodic stack of amorphous Tm₂O₃ and monolayer MoS₂, with two interfaces", "formula": "Mo12Tm44H8O70S24", "method": "A stack is periodic, with one perfect trigonal prismatic sheet of 12 formula units between the two faces of a film of the insulator. The film was melted and quenched alone by the learned potential PET-MAD, with every mass set to 25 u, and four hydrogens on each face, which extra anions balance (two H₂O in an oxide). Restraints kept it within 21 Å, the anions apart, and each hydrogen on an anion near its face. That potential, with D3's dispersion, laid the sheet on the film and set the stack's height. Then r²SCAN+rVV10 relaxed its atoms for up to about eight steps at Γ, and r²SCAN at one other k-point lined up the sheet and the film's middle by the potentials at their atoms. The insulator's edges are medians over 6 cells of the glass alone, which PET-MAD quenched and r²SCAN relaxed. They are from PBE0 with 1/ε∞ of exact exchange, in one snapshot of PET-MAD's zero-point and 300 K vibrations. The sheet is cut from the 2H crystal, as r²SCAN+rVV10 relaxes that. Its edges are the free sheet's in HSE06, each moved as spin–orbit coupling moves r²SCAN's. The code is our DFT code, but for the crystal, the spin–orbit shifts and the glass's ε∞, which are VASP's.", "check_against_measurements": {"summary": "This method failed its check, against 20 barriers for holes by photoemission on MoS₂ and WS₂ of one or more layers. A change of insulator was 1.31 eV off (root mean square), where 0.5 was allowed and predicting no change gives 1.28. The values were 1.0 eV off, and the worst, one each of TiO₂ and ZnO, 2.5 eV. Three changes of channel on silica were 0.95 eV off, against 0.57. Six conduction edges by internal photoemission were from 0.4 eV too low to 1.4 eV too high. These figures are from before hydrogen was tethered to the anions in the melt. The channel's gap, which the barrier for electrons subtracts, is unchecked, as are the density, the permittivity and the bonds.", "properties": {}}, "known_limit": "Where our DFT code holds a lanthanide's 4f shell in the core, it uses pslibrary's PAW files with an added f projector. That projector was set by agreement with VASP, so a repeat in VASP isn't wholly independent.", "caveats": ["The barriers rest on the dipoles of the film's faces, which the potential and the assumed amount of hydrogen set, and the standard errors leave that out. The potential feels no long-range field, and nothing keeps a film unpolarised. So a stack's barriers are for the film's middle, between faces whose own can differ by 2 eV. An insulator that is grown on a sheet may meet it quite differently, and its screening of the sheet's gap isn't included.", "A stack has a gap if r²SCAN gives it over 0.3 eV at its one k-point. The others are averaged in, and the mean is unsound if they are the majority.", "The learned potential treated Tm as Lu. DFT has Tm with its 4f shell in the core, so the edges leave out any 4f levels.", "By our own rule, a cell is partly crystallised if its cations' strongest Bragg peak is over half a perfect crystal's. Glassy ones have 0.15 to 0.4 of it, and some lie between.", "The hybrid's gaps of these glasses can miss those of real films by about 2 eV either way. Silica's is 9.9 eV against a measured 8.9 (Afanas'ev and Stesmans, 2000).", "The quick quench leaves defects in some films, such as molecules of water, or silicon with under four anions."], "this_stack": {"electron_barrier_ev": 3.09, "hole_barrier_ev": 0.478, "r2scan_gap_at_one_k_point_ev": 1.584}, "mean_of_all_stacks": {"electron_barrier_ev": 3.193, "hole_barrier_ev": 0.374, "percent_with_a_gap": 100.0}, "partly_crystallised": false, "strongest_bragg_peak_of_the_cations": 0.248, "closest_pair_across_without_hydrogen": {"atoms": "S–O", "angstrom": 2.79}, "hydrogens_on_no_anion": 0, "oxygens_with_two_or_more_hydrogens": 0, "quench_ps": 14.7, "structure_from_learned_potential": {"lattice_angstrom": [[11.0, 0.0, 0.0], [-5.5, 9.526, 0.0], [0.0, 0.0, 23.782]], "sites_fractional": [["Mo", 0.1808, 0.6508, 0.0601], ["S", 0.8486, 0.3186, 0.9939], ["S", 0.8444, 0.3174, 0.1233], ["Mo", 0.3484, 0.9839, 0.0613], ["S", 0.0149, 0.6522, 0.9947], ["S", 0.0144, 0.6495, 0.1259], ["Mo", 0.183, 0.1512, 0.0626], ["S", 0.8496, 0.8176, 0.9953], ["S", 0.8468, 0.815, 0.1243], ["Mo", 0.3478, 0.4858, 0.0609], ["S", 0.0183, 0.1514, 0.997], ["S", 0.0135, 0.1503, 0.1261], ["Mo", 0.5133, 0.8173, 0.0596], ["S", 0.1816, 0.4842, 0.9945], ["S", 0.18, 0.4849, 0.126], ["Mo", 0.5154, 0.319, 0.061], ["S", 0.1807, 0.9823, 0.9984], ["S", 0.1818, 0.9835, 0.1277], ["Mo", 0.6802, 0.6501, 0.0598], ["S", 0.348, 0.3187, 0.9969], ["S", 0.3498, 0.3207, 0.1272], ["Mo", 0.847, 0.9835, 0.0601], ["S", 0.5133, 0.65, 0.9944], ["S", 0.5152, 0.6533, 0.1256], ["Mo", 0.6794, 0.1505, 0.0582], ["S", 0.3469, 0.8183, 0.9949], ["S", 0.3481, 0.8169, 0.1258], ["Mo", 0.8479, 0.4858, 0.0596], ["S", 0.5108, 0.1514, 0.9945], ["S", 0.5166, 0.1516, 0.1255], ["Mo", 0.0149, 0.8157, 0.0613], ["S", 0.6809, 0.4849, 0.9948], ["S", 0.6825, 0.4859, 0.126], ["Mo", 0.0146, 0.3184, 0.0604], ["S", 0.6801, 0.9821, 0.9936], ["S", 0.6793, 0.9857, 0.1242], ["Tm", 0.7221, 0.8251, 0.3079], ["O", 0.275, 0.331, 0.5666], ["Tm", 0.2909, 0.2923, 0.7454], ["Tm", 0.0455, 0.8421, 0.5586], ["O", 0.6073, 0.4016, 0.8708], ["O", 0.047, 0.7546, 0.7449], ["Tm", 0.5441, 0.7524, 0.4219], ["O", 0.1808, 0.0542, 0.5972], ["O", 0.9561, 0.9174, 0.6637], ["O", 0.3796, 0.5575, 0.3699], ["Tm", 0.6818, 0.4244, 0.3318], ["O", 0.0294, 0.9319, 0.3137], ["Tm", 0.1175, 0.6553, 0.4514], ["Tm", 0.4225, 0.9723, 0.4812], ["O", 0.3842, 0.1541, 0.507], ["Tm", 0.2714, 0.0727, 0.3191], ["O", 0.7692, 0.2859, 0.3386], ["O", 0.3132, 0.3436, 0.4493], ["Tm", 0.7863, 0.6496, 0.4565], ["O", 0.7774, 0.2512, 0.5623], ["Tm", 0.6453, 0.6904, 0.5812], ["O", 0.1229, 0.775, 0.6265], ["O", 0.5611, 0.8599, 0.3376], ["Tm", 0.6511, 0.0721, 0.6179], ["O", 0.4533, 0.2949, 0.3322], ["Tm", 0.3513, 0.4167, 0.2951], ["O", 0.5363, 0.1755, 0.6518], ["O", 0.6604, 0.4523, 0.4176], ["O", 0.2731, 0.7081, 0.8245], ["O", 0.1992, 0.0725, 0.7648], ["O", 0.3393, 0.5232, 0.7412], ["Tm", 0.0347, 0.7412, 0.3274], ["Tm", 0.043, 0.5937, 0.6837], ["O", 0.8848, 0.5513, 0.2905], ["Tm", 0.4169, 0.2281, 0.8533], ["Tm", 0.5259, 0.1083, 0.7405], ["O", 0.8549, 0.0382, 0.3405], ["Tm", 0.3679, 0.5004, 0.5122], ["Tm", 0.1725, 0.16, 0.5001], ["O", 0.1813, 0.5005, 0.4822], ["O", 0.7405, 0.2233, 0.7726], ["O", 0.2127, 0.0879, 0.403], ["O", 0.0651, 0.886, 0.8554], ["Tm", 0.782, 0.4555, 0.5721], ["O", 0.0419, 0.4675, 0.7525], ["O", 0.2041, 0.8164, 0.5145], ["Tm", 0.8282, 0.0197, 0.5072], ["O", 0.5045, 0.1016, 0.4052], ["O", 0.0965, 0.4901, 0.608], ["O", 0.8248, 0.4933, 0.6584], ["O", 0.2294, 0.1996, 0.2637], ["O", 0.4738, 0.9411, 0.5652], ["O", 0.2789, 0.6708, 0.6719], ["O", 0.4325, 0.0509, 0.83], ["O", 0.1089, 0.5732, 0.3632], ["Tm", 0.2299, 0.8838, 0.8105], ["O", 0.7357, 0.9154, 0.5833], ["Tm", 0.9991, 0.3735, 0.538], ["O", 0.0831, 0.2584, 0.7961], ["O", 0.2527, 0.8632, 0.3109], ["O", 0.5884, 0.4461, 0.5843], ["O", 0.3241, 0.5938, 0.2601], ["O", 0.8474, 0.92, 0.7832], ["O", 0.5873, 0.9383, 0.7018], ["O", 0.8226, 0.9393, 0.2342], ["O", 0.5858, 0.6495, 0.4892], ["O", 0.3293, 0.9129, 0.7294], ["O", 0.118, 0.3288, 0.3207], ["Tm", 0.7085, 0.8864, 0.8524], ["O", 0.0013, 0.1807, 0.5487], ["Tm", 0.7622, 0.8893, 0.6966], ["O", 0.4009, 0.3566, 0.6687], ["O", 0.523, 0.7393, 0.8138], ["Tm", 0.2834, 0.4776, 0.6484], ["Tm", 0.4131, 0.7638, 0.7385], ["Tm", 0.7391, 0.3992, 0.8091], ["O", 0.64, 0.6729, 0.6707], ["Tm", 0.4079, 0.234, 0.5965], ["Tm", 0.9332, 0.2506, 0.7384], ["Tm", 0.9826, 0.979, 0.3982], ["O", 0.7547, 0.7799, 0.3938], ["O", 0.9216, 0.5681, 0.8486], ["Tm", 0.6242, 0.4724, 0.6861], ["Tm", 0.2939, 0.7485, 0.5892], ["O", 0.8295, 0.6781, 0.5483], ["Tm", 0.1502, 0.9292, 0.6891], ["O", 0.611, 0.5785, 0.2835], ["O", 0.5089, 0.2947, 0.7638], ["O", 0.7359, 0.7226, 0.8699], ["Tm", 0.167, 0.3842, 0.4055], ["O", 0.9389, 0.2636, 0.2359], ["Tm", 0.8956, 0.7396, 0.8085], ["Tm", 0.3286, 0.723, 0.3339], ["O", 0.4155, 0.6343, 0.5826], ["Tm", 0.5601, 0.558, 0.8278], ["Tm", 0.675, 0.0766, 0.3729], ["Tm", 0.053, 0.0705, 0.834], ["Tm", 0.9656, 0.4083, 0.3018], ["Tm", 0.0286, 0.1211, 0.6285], ["O", 0.8466, 0.1102, 0.6688], ["O", 0.3493, 0.3874, 0.832], ["Tm", 0.0102, 0.126, 0.2709], ["O", 0.6538, 0.9717, 0.4523], ["O", 0.8829, 0.0786, 0.881], ["O", 0.1285, 0.2798, 0.6861], ["O", 0.2183, 0.149, 0.896], ["Tm", 0.4505, 0.2607, 0.4253], ["Tm", 0.2029, 0.4786, 0.8089], ["O", 0.9732, 0.9409, 0.4922], ["O", 0.989, 0.7402, 0.413], ["O", 0.012, 0.1775, 0.4397], ["O", 0.7129, 0.5618, 0.7689], ["O", 0.3566, 0.778, 0.4286], ["O", 0.9364, 0.5196, 0.5024], ["H", 0.3152, 0.6105, 0.221], ["H", 0.6373, 0.5766, 0.2448], ["H", 0.8681, 0.2304, 0.2072], ["H", 0.8192, 0.9048, 0.1967], ["H", 0.3647, 0.7409, 0.8422], ["H", 0.9009, 0.1436, 0.9109], ["H", 0.9224, 0.5811, 0.8887], ["H", 0.1888, 0.0636, 0.9171]]}, "structure_after_r2scan": {"lattice_angstrom": [[11.0, 0.0, 0.0], [-5.5, 9.526, 0.0], [0.0, 0.0, 23.782]], "sites_fractional": [["Mo", 0.1981, 0.6163, 0.0575], ["S", 0.866, 0.2855, 0.9905], ["S", 0.8615, 0.2825, 0.12], ["Mo", 0.3653, 0.9503, 0.0582], ["S", 0.0329, 0.6192, 0.9918], ["S", 0.0317, 0.6158, 0.1236], ["Mo", 0.1995, 0.1176, 0.0593], ["S", 0.8666, 0.7837, 0.992], ["S", 0.8647, 0.7828, 0.123], ["Mo", 0.3654, 0.4502, 0.0581], ["S", 0.0333, 0.116, 0.9936], ["S", 0.0308, 0.1175, 0.1242], ["Mo", 0.5303, 0.7821, 0.0571], ["S", 0.1989, 0.4498, 0.9916], ["S", 0.1969, 0.4489, 0.1233], ["Mo", 0.5335, 0.2852, 0.058], ["S", 0.1987, 0.9504, 0.9937], ["S", 0.1995, 0.9501, 0.1247], ["Mo", 0.6983, 0.6167, 0.0574], ["S", 0.3664, 0.2842, 0.9934], ["S", 0.3675, 0.2853, 0.1245], ["Mo", 0.8646, 0.9501, 0.0576], ["S", 0.5308, 0.6149, 0.9915], ["S", 0.532, 0.6173, 0.1235], ["Mo", 0.6967, 0.116, 0.055], ["S", 0.364, 0.7834, 0.9917], ["S", 0.3649, 0.7825, 0.1233], ["Mo", 0.865, 0.4519, 0.0569], ["S", 0.5288, 0.1173, 0.9909], ["S", 0.534, 0.1174, 0.1228], ["Mo", 0.0326, 0.784, 0.0585], ["S", 0.6988, 0.4517, 0.9915], ["S", 0.6998, 0.4514, 0.1237], ["Mo", 0.0314, 0.283, 0.0573], ["S", 0.6963, 0.9461, 0.9906], ["S", 0.696, 0.9512, 0.1215], ["Tm", 0.7205, 0.8337, 0.3075], ["O", 0.2632, 0.3388, 0.5683], ["Tm", 0.2826, 0.303, 0.7474], ["Tm", 0.044, 0.8499, 0.5575], ["O", 0.5924, 0.4113, 0.8754], ["O", 0.0388, 0.7694, 0.7471], ["Tm", 0.5397, 0.7584, 0.4215], ["O", 0.1698, 0.063, 0.5942], ["O", 0.9561, 0.9424, 0.67], ["O", 0.3775, 0.5662, 0.3695], ["Tm", 0.6821, 0.4347, 0.332], ["O", 0.0357, 0.9473, 0.3128], ["Tm", 0.1151, 0.6656, 0.4501], ["Tm", 0.4222, 0.9824, 0.4802], ["O", 0.3828, 0.1649, 0.5073], ["Tm", 0.2784, 0.0833, 0.3203], ["O", 0.771, 0.2963, 0.3373], ["O", 0.309, 0.3534, 0.4507], ["Tm", 0.7865, 0.6608, 0.4576], ["O", 0.7679, 0.2682, 0.5631], ["Tm", 0.638, 0.6996, 0.5832], ["O", 0.1198, 0.7897, 0.6287], ["O", 0.5597, 0.8705, 0.3363], ["Tm", 0.6473, 0.0895, 0.6188], ["O", 0.4546, 0.3098, 0.333], ["Tm", 0.3529, 0.4272, 0.2956], ["O", 0.5284, 0.1882, 0.6541], ["O", 0.6612, 0.4642, 0.4176], ["O", 0.2617, 0.7182, 0.8278], ["O", 0.1942, 0.0845, 0.7717], ["O", 0.3369, 0.5335, 0.7447], ["Tm", 0.0333, 0.7497, 0.3247], ["Tm", 0.0363, 0.6065, 0.6855], ["O", 0.8833, 0.5584, 0.2868], ["Tm", 0.4023, 0.236, 0.8553], ["Tm", 0.5178, 0.1197, 0.7427], ["O", 0.8523, 0.0454, 0.3382], ["Tm", 0.3597, 0.5094, 0.5139], ["Tm", 0.1661, 0.1678, 0.5006], ["O", 0.1719, 0.5068, 0.4812], ["O", 0.732, 0.2352, 0.7757], ["O", 0.2138, 0.0999, 0.4027], ["O", 0.0509, 0.8922, 0.8599], ["Tm", 0.7754, 0.4713, 0.5743], ["O", 0.0386, 0.4819, 0.754], ["O", 0.2049, 0.8255, 0.5147], ["Tm", 0.8192, 0.0186, 0.5075], ["O", 0.4999, 0.112, 0.4024], ["O", 0.0859, 0.4963, 0.6106], ["O", 0.8162, 0.5043, 0.6613], ["O", 0.2355, 0.2102, 0.2624], ["O", 0.4734, 0.9537, 0.5652], ["O", 0.2721, 0.6813, 0.6737], ["O", 0.425, 0.0618, 0.8336], ["O", 0.1059, 0.5836, 0.3606], ["Tm", 0.2201, 0.8938, 0.814], ["O", 0.7352, 0.9263, 0.5867], ["Tm", 0.9897, 0.385, 0.5387], ["O", 0.0683, 0.2691, 0.7998], ["O", 0.252, 0.8711, 0.3082], ["O", 0.5794, 0.4586, 0.5863], ["O", 0.3285, 0.6047, 0.2581], ["O", 0.8384, 0.9319, 0.7864], ["O", 0.5805, 0.9541, 0.7047], ["O", 0.8321, 0.939, 0.2312], ["O", 0.5827, 0.6613, 0.4904], ["O", 0.3214, 0.9234, 0.7333], ["O", 0.1201, 0.3396, 0.3181], ["Tm", 0.6965, 0.9002, 0.8542], ["O", 0.9888, 0.189, 0.5459], ["Tm", 0.7558, 0.9036, 0.6969], ["O", 0.3911, 0.3633, 0.6702], ["O", 0.5085, 0.75, 0.8183], ["Tm", 0.2759, 0.4882, 0.6505], ["Tm", 0.405, 0.7764, 0.7403], ["Tm", 0.7274, 0.4086, 0.814], ["O", 0.6331, 0.6843, 0.6734], ["Tm", 0.4009, 0.2438, 0.5971], ["Tm", 0.9257, 0.2647, 0.7388], ["Tm", 0.9824, 0.9868, 0.3976], ["O", 0.7504, 0.7886, 0.3933], ["O", 0.9121, 0.5799, 0.8512], ["Tm", 0.6147, 0.4808, 0.6894], ["Tm", 0.293, 0.7632, 0.5906], ["O", 0.8232, 0.6913, 0.5507], ["Tm", 0.1441, 0.943, 0.6915], ["O", 0.6139, 0.588, 0.2832], ["O", 0.4996, 0.3078, 0.7673], ["O", 0.7214, 0.7345, 0.8723], ["Tm", 0.1624, 0.3902, 0.4049], ["O", 0.9308, 0.2605, 0.2344], ["Tm", 0.8837, 0.7509, 0.8095], ["Tm", 0.3272, 0.7322, 0.3328], ["O", 0.408, 0.6449, 0.5841], ["Tm", 0.5443, 0.5673, 0.8291], ["Tm", 0.6734, 0.0861, 0.3724], ["Tm", 0.0409, 0.0814, 0.8355], ["Tm", 0.966, 0.4164, 0.2992], ["Tm", 0.0234, 0.1375, 0.6277], ["O", 0.8391, 0.1265, 0.668], ["O", 0.3332, 0.3936, 0.837], ["Tm", 0.0153, 0.1326, 0.2716], ["O", 0.6453, 0.981, 0.4523], ["O", 0.8736, 0.0915, 0.8872], ["O", 0.1205, 0.2904, 0.6892], ["O", 0.2031, 0.1397, 0.9003], ["Tm", 0.4491, 0.2741, 0.4267], ["Tm", 0.195, 0.4907, 0.8115], ["O", 0.9678, 0.9454, 0.4911], ["O", 0.9866, 0.751, 0.4108], ["O", 0.0107, 0.183, 0.4371], ["O", 0.7026, 0.571, 0.7728], ["O", 0.3521, 0.7868, 0.4267], ["O", 0.9323, 0.5395, 0.5031], ["H", 0.332, 0.6333, 0.2196], ["H", 0.6461, 0.5895, 0.2451], ["H", 0.8437, 0.2094, 0.2144], ["H", 0.8496, 0.8919, 0.2009], ["H", 0.3559, 0.7488, 0.8431], ["H", 0.8933, 0.1829, 0.8993], ["H", 0.9302, 0.6053, 0.8903], ["H", 0.1632, 0.0391, 0.9066]]}, "definitions": "The barrier for holes is the channel's valence edge less the insulator's, and that for electrons is the insulator's conduction edge less the channel's. By our own rule, the glass's valence edge passes over one filled level for every 20 anions, which in oxides usually puts it 0.2 to 0.7 eV under the highest, and with nitrogen can put it further. Its conduction edge passes over up to as many empty levels that are spread over fewer than ten atoms.", "run_times": ["r²SCAN and HSE06 on the channel in our DFT code, 2 runs (3 to 12 atoms): 8 to 30 s each on 16 vCPUs (AMD EPYC, Intel Xeon).", "melt, quench and vibrations of the glass with PET-MAD, 6 runs (100 atoms): 1,040 to 2,305 s each on 4 vCPUs (AMD EPYC, Intel Xeon).", "r²SCAN relaxation of the glass in our DFT code, 6 runs (100 atoms): 101 to 878 s each on 16 vCPUs (AMD EPYC, Intel Xeon).", "levels of the glass in our DFT code, once with HSE06 and twice with dielectric-dependent PBE0, 6 runs (100 atoms): 205 to 472 s each on 16 vCPUs (AMD EPYC, Intel Xeon).", "melt and quench of the film with PET-MAD, 16 runs (122 atoms): 722 to 2,474 s each on 4 vCPUs (AMD EPYC, Intel Xeon).", "relaxation of the sheet on the film with PET-MAD and D3, 16 runs (158 atoms): 366 to 921 s each on 4 vCPUs (AMD EPYC).", "r²SCAN+rVV10 relaxation of the stack in our DFT code, 16 runs (158 atoms): 73 to 253 s each on 16 vCPUs (AMD EPYC, Intel Xeon)."]}